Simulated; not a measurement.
{"formula": "BaMn3O6", "space_group": "C2/m", "property": "electric field gradients and quadrupole couplings", "method": {"name": "r²SCAN+U (U = 1.7 eV on Mn)", "program": "dft", "known_error": "In our tests on 74 crystals, none a known magnet or with a U, 83 quadrupole couplings lay typically 10% from the measured ones, but small ones can be far off, and in four salts with nearly degenerate d orbitals Fe's Mössbauer splittings were mostly 1.6 to 3 times too large."}, "notes": ["The gradients are for atoms at rest. Vzz is the tensor's principal value of largest size. A coupling is the size of eQVzz/h, for the isotope's tabulated quadrupole moment Q (Stone, IAEA, INDC(NDS)-0833, 2021). A site's number counts its element's sites in the structure's order.", "The gradients are those of the magnetic state, whose order, uneven filling of the orbitals or slight distortion can give a site a gradient or an asymmetry that the structure's symmetry forbids. Where it makes a site's atoms differ, the largest is given. An NQR line leaves out the hyperfine field of that order, which would split it.", "The remaining notes are on the crystal's structure and ground state.", "r²SCAN+U can choose the wrong magnetic order, or give one to a crystal that really has none."], "caution": "Some of these results are doubtful; see the notes after them.", "values": {"sites": {"Ba": {"Vzz_1e21_V_per_m2": -8.18, "asymmetry": 0.41, "isotope": "137Ba", "quadrupole_coupling_size_MHz": 46.7, "highest_NQR_line_MHz": 24.0}, "Mn1": {"Vzz_1e21_V_per_m2": -1.42, "asymmetry": 0.32, "Vzz_axis": "along b (towards a neighbouring O)", "isotope": "55Mn", "quadrupole_coupling_size_MHz": 11.3, "highest_NQR_line_MHz": 3.32}, "Mn2": {"Vzz_1e21_V_per_m2": 0.81, "asymmetry": 0.84, "Vzz_axis": "at 27° to its shortest bond (to O)", "isotope": "55Mn", "quadrupole_coupling_size_MHz": 6.48, "highest_NQR_line_MHz": 1.76}, "Mn3": {"Vzz_1e21_V_per_m2": 1.08, "asymmetry": 0.93, "Vzz_axis": "at 51° to its shortest bond (to O)", "isotope": "55Mn", "quadrupole_coupling_size_MHz": 8.61, "highest_NQR_line_MHz": 2.31}, "O1": {"Vzz_1e21_V_per_m2": 12.3, "asymmetry": 0.28, "isotope": "17O", "quadrupole_coupling_size_MHz": 7.61, "highest_NQR_line_MHz": 2.25}, "O2": {"Vzz_1e21_V_per_m2": 12.9, "asymmetry": 0.25, "isotope": "17O", "quadrupole_coupling_size_MHz": 8.0, "highest_NQR_line_MHz": 2.37}, "O3": {"Vzz_1e21_V_per_m2": -8.81, "asymmetry": 0.42, "isotope": "17O", "quadrupole_coupling_size_MHz": 5.45, "highest_NQR_line_MHz": 1.58}, "O4": {"Vzz_1e21_V_per_m2": -8.4, "asymmetry": 0.45, "isotope": "17O", "quadrupole_coupling_size_MHz": 5.2, "highest_NQR_line_MHz": 1.51}, "O5": {"Vzz_1e21_V_per_m2": 2.22, "asymmetry": 0.33, "isotope": "17O", "quadrupole_coupling_size_MHz": 1.37, "highest_NQR_line_MHz": 0.403}, "O6": {"Vzz_1e21_V_per_m2": 2.31, "asymmetry": 0.89, "isotope": "17O", "quadrupole_coupling_size_MHz": 1.43, "highest_NQR_line_MHz": 0.386}, "O7": {"Vzz_1e21_V_per_m2": 11.9, "asymmetry": 0.08, "isotope": "17O", "quadrupole_coupling_size_MHz": 7.36, "highest_NQR_line_MHz": 2.2}}}, "structure": {"cell": {"a": 20.867, "b": 3.996, "c": 5.682, "beta": 98.04}, "sites": [["Ba", "4i", 0.4319, 0, 0.2155], ["Mn", "4i", 0.0633, 0, 0.2821], ["Mn", "4i", 0.2063, 0, 0.3521], ["Mn", "4i", 0.2058, 0, 0.8511], ["O", "2a", 0, 0, 0], ["O", "2c", 0, 0, 0.5], ["O", "4i", 0.1441, 0, 0.5636], ["O", "4i", 0.1453, 0, 0.0742], ["O", "4i", 0.2711, 0, 0.6356], ["O", "4i", 0.2737, 0, 0.1386], ["O", "4i", 0.4357, 0, 0.7187]], "relaxed_in": "r²SCAN+U (U = 1.7 eV on Mn)", "starting_structure": "a calculated one from the Materials Project"}, "ground_state": {"method": "r²SCAN+U", "program": "dft", "energy_above_hull_meV_per_atom": 57, "magnetic_order": "ferromagnetic", "kind_of_order_is_decided_in_this_method": false}, "notes_on_the_results": {"notes": ["At Mn1, a coarser mesh of k-points changes the gradient by 11%.", "By Löwdin's projections, Mn1's d orbitals hold 5.04 electrons, and dxy + dx²−y² − (dxz + dyz)/2 − dz² is +0.05, with z along the axis of Vzz; Mn2's d orbitals hold 5.01 electrons, and dxy + dx²−y² − (dxz + dyz)/2 − dz² is +0.10, with z along the axis of Vzz; Mn3's d orbitals hold 5.04 electrons, and dxy + dx²−y² − (dxz + dyz)/2 − dz² is +0.08, with z along the axis of Vzz. These counts move charge from anions to cations, so they compare only between sites with like neighbours, and to about 0.03 electron. A positive imbalance makes Vzz more positive, but uneven p orbitals, which aren't counted, often outweigh it.", "At Ba, O1, O2, O3, O4, O5, O6 and O7, a coarser mesh of k-points may change the gradient by up to a quarter, or by 0.04 × 10²¹ V/m² where it is small.", "Where the asymmetry is near 1, Vzz's sign and axis say little.", "The remaining notes are on the crystal's structure and ground state.", "The magnetic order is undecided, since the lowest states are too close to rank with confidence.", "The electrons with a U may settle in several states, and this is the lowest that a search found in this cell.", "The crystal comes out as a metal with its U, which suits insulators: a U favours moments, and an order of charges or orbitals that would open a gap can be missed."]}, "run_times": {"this_property": ["r²SCAN+U single point with electric field gradients, 2 runs (20 atoms, spin-polarised): 57 s (405 k-points) and 2.4 min (972 k-points) on 16 vCPUs (AMD EPYC).", "r²SCAN+U single point (20 atoms, 405 k-points, spin-polarised): 71 s on 16 vCPUs (AMD EPYC).", "Together these used 72 vCPU-minutes."]}}